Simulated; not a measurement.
{"formula": "Mg2TeSe", "space_group": "Cm", "property": "point defect", "of": {"defect": "Cr on Mg's site", "site": ["Mg", "2a", 0.2345, 0, 0.7426]}, "method": {"name": "r²SCAN+rVV10 supercell at one k-point, searched from several starting structures in PBEsol, corrected for its size, and set against HSE06's band edges", "program": "VASP 6.6.1, with our DFT code for the band edges and the permittivity, and pydefect 0.10.1 for the correction", "known_error": "Twenty-nine levels of Ti to Cu, nearly all in tetrahedral semiconductors, were 0.2 eV from measured ones on average, but both in gaps of over 3.5 eV were 0.8 too high; formation energies were 0.5 eV off for Schottky and Frenkel pairs, nearly all in halides, and a like calculation of neutral oxygen vacancies was 0.8 eV off."}, "notes": ["Charges from +4 to −2 were calculated, in a supercell of 48 atoms whose images lie 11.5 Å apart. There, at one mean-value k-point, away from Γ, VASP relaxed 38 defect structures with PBEsol, and then, with r²SCAN+rVV10, the best at each charge that the defect held. A relaxation stops, often at its first step in the second functional, once it is predicted to gain under 4 meV more in the first or 8 meV in the second, and that gain is counted. One that runs out of steps may have up to 50 meV left. The size correction (after Kumagai and Oba) uses a static permittivity of 7.0 to 7.1 by axis. Of three sites it is on the one that is lowest at a charge of +4, by 0.17 and 0.52 eV in PBEsol. Its other charges were started only there, and on another site its levels may differ. Of the four sites that Mg has, only three were calculated.", "Where Cr has a partly filled d or f shell, its levels are less sure, since r²SCAN misplaces such a shell.", "The remaining notes are on the crystal's structure and ground state.", "The gap in r²SCAN+rVV10 is typically 20 to 30% too narrow, by our tests.", "With spin–orbit coupling a gap in r²SCAN+rVV10 is usually too narrow, so it needn't be nearer the real one than the gap without."], "caution": "Some of these results are doubtful; see the notes after them.", "structure": {"cell": {"a": 14.476, "b": 4.377, "c": 7.567, "beta": 100.3}, "sites": [["Mg", "2a", 0, 0, 0], ["Mg", "2a", 0.2345, 0, 0.7426], ["Mg", "2a", 0.4795, 0, 0.4596], ["Mg", "2a", 0.7451, 0, 0.2121], ["Te", "2a", 0.4294, 0, 0.7971], ["Te", "2a", 0.6741, 0, 0.5307], ["Se", "2a", 0.1814, 0, 0.0488], ["Se", "2a", 0.9257, 0, 0.2862]], "relaxed_in": "r²SCAN+rVV10", "starting_structure": "a calculated one from the Alexandria database"}, "values": {"host_band_gap_eV": 3.01, "stable_charges": [1, 0, -1], "transition_levels": [{"charges": "+1/0", "above_valence_band_eV": 0.79, "below_conduction_band_eV": 2.22}, {"charges": "0/-1", "above_valence_band_eV": 2.09, "below_conduction_band_eV": 0.92}], "formation_energy_with_fermi_level_at_valence_band_top_eV": {"+2": 0.37, "+1": 0.21, "0": 1.0, "-1": 3.09, "-2": 7.08}, "formation_energy_with_fermi_level_in_mid_gap_eV": 1.0, "growth_for_these_energies": {"favours_the_defect": "most", "chemical_potentials_from_elements_at_0_K_eV": {"Cr": 0.0, "Mg": -1.26}, "in_equilibrium_with": ["the phases into which the crystal would decompose, in its place", "elemental Cr", "solid MgTe from the Materials Project", "solid Cr₃Te₄ from the Materials Project"]}, "unpaired_electrons": {"+1": 3, "0": 4, "-1": 5}, "capture_of_a_carrier": {"charge_before": -1, "captures": "hole", "zero_phonon_line_eV": 2.09, "relaxation_energy_eV": 0.28, "mean_phonon_energy_meV": 28, "huang_rhys_factor": 10.0, "classical_barrier_to_nonradiative_capture_eV": 2.93, "emission_peak_if_radiative_eV": 1.81, "emission_width_at_300_K_eV": 0.3}}, "ground_state": {"method": "r²SCAN+rVV10", "program": "our DFT code", "energy_above_hull_meV_per_atom": 26, "magnetic_order": "none"}, "notes_on_the_results": {"notes": ["Aligned by the mean electrostatic potential, HSE06's valence-band top lies 0.29 eV below r²SCAN+rVV10's, and its conduction-band bottom level with r²SCAN+rVV10's, whose gap is 2.72 eV with the supercell's settings. These values leave out spin–orbit coupling, which narrows the ground state's gap by 0.10 eV. Unless it is said below, a deep level stays put while those edges move, so its depth changes by that edge's shift.", "At a charge of +1, with three unpaired electrons and 89% of the atoms' spin on one Cr, it has 1 Se at 2.47 Å and 3 Te at 2.67 Å, where Mg had 1 Se at 2.57 Å and 3 Te at 2.77 Å. At a charge of 0, with four unpaired electrons and 96% of the atoms' spin on one Cr, it has 1 Se at 2.53 Å and 3 Te at 2.72 to 2.77 Å, where Mg had 1 Se at 2.57 Å and 3 Te at 2.77 Å. At a charge of −1, with five unpaired electrons and 97% of the atoms' spin on one Cr, it has 1 Se at 2.57 Å and 3 Te at 2.79 Å, where Mg had 1 Se at 2.57 Å and 3 Te at 2.77 Å.", "These energies put the crystal 26 meV per atom above its competing phases of other formulas, which is within the functional's error, so it is taken as level with them, which narrows the chemical potentials' range or fixes them.", "At a charge of −1 the defect can capture a hole from the valence-band top, which frees 2.09 eV. The atoms then move, by 3.3 amu^½ Å in mass-weighted distance, and give 0.28 eV to phonons, so the emission peaks at 1.81 eV. Of that relaxation, 0.13 eV is the correction for the cell's size, mostly for the ions' polarisation beyond it. The motion and its forces are only those within the cell. By the forces that set off that motion, the phonons' mean energy is 28 meV, and so the Huang–Rhys factor is 10. That makes the band 0.21 eV wide at half its height in the cold, and 0.30 eV at 300 K. The two states' parabolas cross 2.9 eV up, which is the classical barrier to capture without light. Any error in HSE06's gap passes into these energies. Stiff modes rule the phonons' mean energy, so the Huang–Rhys factor is a lower bound. This isn't the light of a transition within Cr's own d or f shells, which wasn't calculated. In our tests in GaN, this method's emission peaks were 0.15 to 0.9 eV too low.", "With the Fermi level at the valence-band top, the formation energy is 3.43 eV at a charge of +4. By these runs that charge is never stable, and in a larger cell the defect may not keep it.", "Only the nearest neighbours are listed, so longer bonds may be left out. HSE06 often makes so wide a gap too narrow, by a few tenths of an eV or, in the widest, by over 2 eV, so levels may lie further from one edge or both than is given, and one just inside the true gap may be missed. The edges' error also passes into the formation energies of charged states, and of those with a shallow or localised carrier.", "Another form of this crystal is 3 meV per atom lower, so this one may be unstable to a distortion that this supercell can't hold."]}, "run_times": {"this_property": ["Our DFT code, r²SCAN single point, 2 runs (8 atoms): 9 s (48 k-points) and 21 s (160 k-points) on 4 vCPUs (AMD EPYC).", "Our DFT code, r²SCAN single point with band energies, 3 runs (8 atoms, 48 k-points): from 12 s (bands at 16 k-points) to 26 s (bands at 97 k-points) on 4 vCPUs (AMD EPYC), summing to 50 s.", "Our DFT code, HSE06 single point with band energies (8 atoms, 48 k-points, bands at 1 k-point): 46 s on 16 vCPUs (AMD EPYC).", "Our DFT code, r²SCAN single point with band energies (8 atoms, 80 k-points, bands at 4 k-points): 24 s on 4 vCPUs (Intel Xeon).", "Our DFT code, r²SCAN DFPT Γ-point phonons, permittivity and Born charges with their ground state (8 atoms, 72 k-points, further k-points of its own for the field's response): 55 s on 16 vCPUs (Intel Xeon).", "pydefect, finite-size charge corrections, 40 runs: 1 to 3 s each on 4 vCPUs, summing to 88 s.", "Its runs, timed or not, include those on the perfect crystal, and any on an element, but not those behind its hull of competing phases."]}}